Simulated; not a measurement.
{"series": "Sb through openings in monolayer GaSe", "what_changes": "the opening", "about": "These values are gathered from the members' own records, and the series may have further members that aren't given here. A pair of members is compared in the methods that have both. The methods disagree on it if two put it in opposite orders, each by more than any stated margin, and it's otherwise too close to tell if one is within that margin. Signs are counted likewise. A percentage is null where the mean size is within the margin. Agreement between methods doesn't show that they're right.", "quantities": [{"quantity": "the barrier for one neutral atom to pass through, from where it lands on the upper face (0 where it falls into the opening; a low one can hide a deep trap, as it leaves out the energy to get away), in eV", "methods_and_checks": ["Plane-wave PAW DFT in our DFT code, on a neutral, free-standing sheet. r²SCAN+rVV10 (in TaS₂ and NbS₂, rev-vdW-DF2) relaxed the minima and paths, which the learned potential PET-MAD-S 1.6 proposed, and the other functionals are single points at its structures. The barriers are unchecked, as we found no measured one for a metal's passage through a known opening. Against related measurements, mostly on supported sheets or bulk crystals, r²SCAN+rVV10 missed two of our marks. Taking a top under the free atom's energy plus 0.3 eV as passable, it gave 4 of 5 reported outcomes (3 of them inferred with DFT's help), but not the only one that was blocked, Au at bilayer silica. For K on graphene it gave a binding 46% (0.46 eV) stronger, and a height just over 7% lower, than those on graphite, against marks of 25% and 7%. It met our marks on 6 bond lengths in graphene's holes (1.2% off on average; 4 are EXAFS fits of N-doped carbon powders) and on adatoms' sites and magnetism (5 of 6 right, but not Co's site). The search can miss a lower path or minimum. A second one, with other random starts and twice the effort, moved 5 of 58 random cases' barriers by over 0.1 eV: one down by 0.4 eV (53%), and four up by 8 to 14%. Another learned potential led DFT to a barrier over 0.1 eV lower in 2 of 27 (by 4 to 5%), and to such a deeper minimum in 1 of 28 (by 7% of its binding). Cells about twice as large moved 10 barriers by 0.05 eV on average (1.5% of their mean, but 45% of the smallest), and their binding energies by up to 7%, though the cases that depend most on the k-mesh weren't among them. In 4 cases VASP, on the same structures, differed by up to 0.02 eV in the barrier (at most 8%) and up to 0.13 eV in the binding energy (29% of that one)."], "members": [{"member": "no defect", "note": "In r²SCAN+rVV10 the cell's moment is 3 μB at the upper landing and 1 at the top, so the barrier assumes that the spin changes freely on the way.", "r²SCAN+rVV10": 1.18, "HSE06+rVV10": 1.05, "rev-vdW-DF2": 0.79, "RPBE": 1.0}, {"member": "one Se vacancy in the upper face", "note": "The finer k-mesh moved r²SCAN+rVV10's binding energy from 2.95 to 3.44 eV, so it probably depends on the cell's size too. The finer k-mesh moved r²SCAN+rVV10's barrier from 3.50 to 3.95 eV, so it probably depends on the cell's size too.", "r²SCAN+rVV10": 3.95, "HSE06+rVV10": 3.93, "rev-vdW-DF2": 3.25, "RPBE": 2.97}], "agreement": {"margin": 0.1, "all methods": {"on_each_member's_sign": {"agree": 2, "disagree": 0}, "on_each_pair's_order": {"agree": 1, "disagree": 0}}, "HSE06+rVV10 against r²SCAN+rVV10": {"on_each_member's_sign": {"agree": 2, "disagree": 0}, "on_each_pair's_order": {"agree": 1, "disagree": 0}, "mean_difference": -0.075, "mean_absolute_difference_as_percent_of_the_mean_size": 2.9, "mean_absolute_difference_in_changes_between_members_as_percent_of_their_mean_size": 4.0}, "rev-vdW-DF2 against r²SCAN+rVV10": {"on_each_member's_sign": {"agree": 2, "disagree": 0}, "on_each_pair's_order": {"agree": 1, "disagree": 0}, "mean_difference": -0.545, "mean_absolute_difference_as_percent_of_the_mean_size": 21.2, "mean_absolute_difference_in_changes_between_members_as_percent_of_their_mean_size": 11.2}, "RPBE against r²SCAN+rVV10": {"on_each_member's_sign": {"agree": 2, "disagree": 0}, "on_each_pair's_order": {"agree": 1, "disagree": 0}, "mean_difference": -0.58, "mean_absolute_difference_as_percent_of_the_mean_size": 22.6, "mean_absolute_difference_in_changes_between_members_as_percent_of_their_mean_size": 28.9}}}, {"quantity": "the atom's binding energy in the deepest minimum that was found at the opening with the sheet's atoms in their places, from the free atom (positive where it binds), in eV", "methods_and_checks": ["Plane-wave PAW DFT in our DFT code, on a neutral, free-standing sheet. r²SCAN+rVV10 (in TaS₂ and NbS₂, rev-vdW-DF2) relaxed the minima and paths, which the learned potential PET-MAD-S 1.6 proposed, and the other functionals are single points at its structures. The barriers are unchecked, as we found no measured one for a metal's passage through a known opening. Against related measurements, mostly on supported sheets or bulk crystals, r²SCAN+rVV10 missed two of our marks. Taking a top under the free atom's energy plus 0.3 eV as passable, it gave 4 of 5 reported outcomes (3 of them inferred with DFT's help), but not the only one that was blocked, Au at bilayer silica. For K on graphene it gave a binding 46% (0.46 eV) stronger, and a height just over 7% lower, than those on graphite, against marks of 25% and 7%. It met our marks on 6 bond lengths in graphene's holes (1.2% off on average; 4 are EXAFS fits of N-doped carbon powders) and on adatoms' sites and magnetism (5 of 6 right, but not Co's site). The search can miss a lower path or minimum. A second one, with other random starts and twice the effort, moved 5 of 58 random cases' barriers by over 0.1 eV: one down by 0.4 eV (53%), and four up by 8 to 14%. Another learned potential led DFT to a barrier over 0.1 eV lower in 2 of 27 (by 4 to 5%), and to such a deeper minimum in 1 of 28 (by 7% of its binding). Cells about twice as large moved 10 barriers by 0.05 eV on average (1.5% of their mean, but 45% of the smallest), and their binding energies by up to 7%, though the cases that depend most on the k-mesh weren't among them. In 4 cases VASP, on the same structures, differed by up to 0.02 eV in the barrier (at most 8%) and up to 0.13 eV in the binding energy (29% of that one)."], "members": [{"member": "no defect", "r²SCAN+rVV10": 0.2, "HSE06+rVV10": 0.25, "rev-vdW-DF2": 0.25, "RPBE": -0.09}, {"member": "one Se vacancy in the upper face", "note": "The finer k-mesh moved r²SCAN+rVV10's binding energy from 2.95 to 3.44 eV, so it probably depends on the cell's size too. The finer k-mesh moved r²SCAN+rVV10's barrier from 3.50 to 3.95 eV, so it probably depends on the cell's size too.", "r²SCAN+rVV10": 3.44, "HSE06+rVV10": 3.55, "rev-vdW-DF2": 2.99, "RPBE": 2.06}], "agreement": {"margin": 0.1, "all methods": {"on_each_member's_sign": {"agree": 1, "disagree": 0, "too_close_to_tell": 1}, "on_each_pair's_order": {"agree": 1, "disagree": 0}}, "HSE06+rVV10 against r²SCAN+rVV10": {"on_each_member's_sign": {"agree": 2, "disagree": 0}, "on_each_pair's_order": {"agree": 1, "disagree": 0}, "mean_difference": 0.08, "mean_absolute_difference_as_percent_of_the_mean_size": 4.4, "mean_absolute_difference_in_changes_between_members_as_percent_of_their_mean_size": 1.9}, "rev-vdW-DF2 against r²SCAN+rVV10": {"on_each_member's_sign": {"agree": 2, "disagree": 0}, "on_each_pair's_order": {"agree": 1, "disagree": 0}, "mean_difference": -0.2, "mean_absolute_difference_as_percent_of_the_mean_size": 13.7, "mean_absolute_difference_in_changes_between_members_as_percent_of_their_mean_size": 15.4}, "RPBE against r²SCAN+rVV10": {"on_each_member's_sign": {"agree": 1, "disagree": 0, "too_close_to_tell": 1}, "on_each_pair's_order": {"agree": 1, "disagree": 0}, "mean_difference": -0.835, "mean_absolute_difference_as_percent_of_the_mean_size": 45.9, "mean_absolute_difference_in_changes_between_members_as_percent_of_their_mean_size": 33.6}}}]}